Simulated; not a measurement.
{"formula": "Ti2Fe2RhIrAl2", "space_group": "P-4m2", "property": "band gap under pressure", "method": {"name": "r²SCAN, from cells of slightly less and more volume with the shape and atoms relaxed, at 0 K", "program": "dft", "known_error": "In our tests of r²SCAN on nine mostly stiff crystals without moments, the gap's dE/d ln V was on average 1.0 eV from the measured one and its dE/dP 7 meV per GPa, though a soft crystal's error per GPa can be many times that."}, "notes": ["The slopes leave out spin–orbit coupling, which can change them.", "The remaining notes are on the crystal's structure and ground state.", "In an intermetallic compound, boride, carbide or silicide of a transition metal, the gap in r²SCAN can be too wide as well as too narrow."], "caution": "Some of these results are doubtful; see the notes after them.", "values": {"gap_slope_with_pressure_meV_per_GPa": 2.2, "gap_slope_with_log_volume_eV": -0.48, "least_direct_gap_slope_with_log_volume_eV": -0.49, "hydrostatic_bulk_modulus_GPa": 221}, "structure": {"cell": {"a": 4.197, "c": 5.935}, "sites": [["Ti", "2g", 0, 0.5, 0.249], ["Fe", "1a", 0, 0, 0], ["Fe", "1c", 0.5, 0.5, 0.5], ["Rh", "1b", 0.5, 0.5, 0], ["Ir", "1d", 0, 0, 0.5], ["Al", "2g", 0, 0.5, 0.7508]], "relaxed_in": "r²SCAN", "starting_structure": "a calculated one from the Open Quantum Materials Database"}, "ground_state": {"method": "r²SCAN", "program": "dft", "energy_above_hull_meV_per_atom": 0, "band_gap_eV": 0.37, "band_gap_with_spin_orbit_eV": 0.36, "magnetic_order": "none"}, "notes_on_the_results": {"notes": ["With 1% less and more volume (steps of 0.01 in ln V), and the shape and atoms relaxed, the pressure changes by +2.26 and −2.16 GPa, which is a bulk modulus of 221 GPa. Each 1% of volume changes a by 0.33% and c by 0.34%.", "The r²SCAN gap changes by +5 meV when squeezed and by −5 meV when stretched, so dE/d ln V is −0.48 eV and dE/dP is 2.2 meV per GPa.", "The least direct gap changes by +5 meV when squeezed and by −5 meV when stretched, so its dE/d ln V is −0.49 eV and its dE/dP is 2.2 meV per GPa.", "A slope of under 1 eV in the volume is within the method's error, so even its sign is unsure."]}, "run_times": {"this_property": ["r²SCAN relaxation in a fixed cell, 5 runs (8 atoms, 392 k-points): from 16 s (1 step) to 25 s (3 steps) on 4 vCPUs (AMD EPYC), summing to 1.8 min.", "r²SCAN single point with band energies, 3 runs (8 atoms, 216 k-points, bands at 64 k-points): 13 to 15 s each on 4 vCPUs (AMD EPYC), summing to 42 s.", "Together these used 9.9 vCPU-minutes."]}}